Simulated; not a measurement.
{"material": "amorphous As₅₀S₅₀", "family": "infrared chalcogenide glasses", "design": {"base": "S", "second": "As", "second_percent": 50, "third": null, "third_percent": 0, "fourth": null, "fourth_percent": 0}, "nominal_atomic_percent": {"As": 50.0, "S": 50.0}, "method": "One cell of this glass, which learned potentials quenched from the melt and DFT then relaxed. One cell's values scatter about the glass's. The melts were cooled under a load, which was chosen to bring six trial glasses near their measured densities. So fast a quench leaves more disorder than a real glass has, and the composition may really crystallise or unmix. VASP then calculated the cells in r²SCAN+rVV10 at one k-point, without spin. A cell counts as relaxed if no force is over 0.15 eV/Å. A learned potential proposes how the ions follow a strain or a field, and directions in which it slides are pinned. That can leave one cell's modulus a fifth too high. The moduli are Voigt's averages, an upper bound. Neighbours are counted within 0.4 Å of the sum of their covalent radii but not across four-membered rings, and their means are over the atoms. The mean bond length averages each kind of bond's median. The formation energy is from the elements' crystals and molecules, whose runs had their own cutoff and k-meshes, with no correction. The electrons' responses are plain r²SCAN's. The spectrum is of independent electrons on a finer mesh, with the empty bands raised by HSE06's shift. Tauc's line is fitted where α is 100,000 to 400,000 per cm. The index is at 1550 nm, from that spectrum alone. The index leaves out the defects' absorption, below the Tauc gap or under 0.25 eV in r²SCAN. A nearly gapless cell's index can be a fifth from the others'.", "check_against_measurements": {"summary": "Against measurements on chalcogenide films and glasses, this method's mean error, and its root-mean-square error in a change, were: density 3% low and 4% (32 cases, and 1 with no value); Young's modulus 14% low and 20% (32 cases); index 7% high and 11% (18 cases); dielectric constant κ 4% high and 24% (8 cases, and 2 with no value); Tauc gap 22% low and 29% (27 cases). Over amorphous materials of all sorts, they were 1% high and 2% for 50 bond lengths, and 1% high and 13% for 53 coordination numbers. Between like materials the Tauc gap did no better than predicting no change. There were too few cases to judge dielectric constant κ. No formation energy or thermal conductivity was compared.", "properties": {"density": {"bar": "met", "least_change_taken_as_resolved": "10%"}, "Young's modulus": {"bar": "missed, with an error in a change of 20%, against a bar of 13% and 44% for predicting no change", "least_change_taken_as_resolved": "22%"}, "refractive index": {"bar": "missed, with an error in a change of 11%, against a bar of 3.5% and 22% for predicting no change", "least_change_taken_as_resolved": "13%"}, "mean bond length": {"bar": "missed, with an error in a change of 2.7% among films, against a bar of 2% and 22% for predicting no change", "least_change_taken_as_resolved": "4%"}, "mean coordination number": {"bar": "missed, with an error in a change of 13% (15% among films), against a bar of 10% and 69% for predicting no change", "least_change_taken_as_resolved": "17%"}}, "failed": {"Tauc gap, between like materials": "an error in a change of 29%, against a bar of 9% and 24% for predicting no change"}}, "atoms_in_the_cell": {"As": 50, "S": 50}, "density_g_per_cm3": 3.433, "youngs_modulus_gpa": 16.785, "mean_coordination": 2.5, "mean_bond_length_angstrom": 2.324, "formation_energy_ev_per_atom": -0.037, "bulk_modulus_gpa": 14.232, "shear_modulus_gpa": 6.439, "failures": [], "structure_from_the_learned_potential": {"cubic_cell_side_angstrom": 13.679, "positions_angstrom": {"As": [[4.337, 6.129, 12.737], [8.946, 8.02, 8.499], [8.142, 5.671, 3.161], [11.503, 6.15, 4.379], [0.988, 7.073, 7.243], [0.398, 5.168, 13.291], [4.258, 2.923, 7.08], [3.232, 8.29, 13.542], [11.687, 6.775, 11.987], [8.659, 10.922, 2.253], [10.901, 5.591, 0.378], [5.525, 8.973, 0.452], [1.504, 1.35, 11.287], [5.323, 8.3, 2.88], [12.786, 10.311, 7.781], [7.365, 5.378, 9.707], [3.723, 2.162, 12.219], [8.12, 1.825, 12.179], [8.216, 1.287, 4.231], [9.207, 12.314, 10.805], [8.599, 0.403, 9.207], [12.104, 13.238, 5.808], [13.092, 9.824, 12.639], [10.1, 0.351, 12.407], [6.438, 0.143, 12.826], [11.384, 3.189, 6.227], [9.655, 8.183, 11.855], [6.953, 0.165, 6.156], [5.698, 7.175, 9.151], [9.751, 8.95, 3.311], [4.588, 11.32, 6.325], [0.236, 1.118, 5.109], [10.944, 9.243, 0.08], [6.201, 2.734, 8.668], [1.394, 12.112, 0.585], [10.977, 0.952, 8.886], [2.412, 6.816, 4.083], [13.324, 4.983, 9.535], [3.971, 11.699, 2.462], [8.358, 3.015, 0.676], [0.074, 12.385, 10.156], [12.119, 0.253, 2.104], [8.031, 8.854, 5.172], [1.614, 1.999, 1.271], [5.534, 2.509, 2.737], [4.533, 6.563, 6.952], [11.781, 11.976, 3.72], [13.513, 5.21, 3.067], [3.602, 7.113, 10.583], [2.856, 13.175, 7.981]], "S": [[3.319, 4.86, 7.84], [13.581, 8.781, 6.272], [12.478, 11.881, 11.972], [8.643, 7.536, 1.964], [4.907, 12.243, 8.406], [11.623, 5.429, 6.512], [12.298, 3.832, 0.004], [3.337, 13.138, 5.75], [9.701, 9.156, 6.714], [0.325, 1.382, 13.199], [11.48, 1.5, 11.004], [6.345, 7.09, 13.19], [6.165, 3.67, 0.901], [13.498, 2.557, 6.799], [7.272, 4.478, 7.631], [0.662, 7.308, 2.734], [10.395, 3.038, 8.253], [3.547, 9.648, 3.402], [3.031, 8.182, 7.487], [9.054, 4.772, 13.061], [11.263, 5.235, 10.435], [10.13, 0.889, 1.74], [3.549, 1.11, 0.541], [10.284, 9.169, 9.891], [0.204, 10.258, 1.046], [2.104, 4.164, 0.722], [10.125, 4.589, 3.487], [6.837, 0.634, 2.543], [0.096, 12.009, 6.663], [6.868, 9.052, 8.878], [2.08, 12.784, 11.112], [9.554, 12.116, 3.984], [0.145, 7.194, 9.338], [0.723, 10.335, 9.388], [1.567, 4.736, 4.455], [7.248, 11.956, 11.832], [1.094, 4.451, 11.226], [1.85, 12.447, 2.814], [6.428, 11.9, 5.149], [7.829, 6.605, 5.216], [5.643, 4.092, 10.433], [2.881, 1.745, 8.433], [3.508, 9.173, 11.443], [4.978, 0.627, 11.142], [8.664, 12.902, 7.277], [4.155, 6.353, 2.633], [6.883, 3.17, 4.499], [12.667, 2.054, 3.506], [10.157, 11.292, 0.584], [3.546, 11.3, 0.267]]}}, "structure_relaxed_by_dft": {"cubic_cell_side_angstrom": 13.728, "positions_angstrom": {"As": [[4.098, 6.32, 12.661], [8.817, 8.173, 8.486], [8.224, 5.552, 3.16], [11.687, 6.293, 4.514], [0.911, 6.917, 7.29], [0.511, 5.285, 13.259], [4.533, 3.072, 7.505], [3.234, 8.53, 13.625], [11.748, 6.766, 11.85], [8.596, 10.909, 2.203], [11.018, 5.866, 0.347], [5.595, 9.106, 0.274], [1.555, 1.313, 11.431], [5.378, 8.602, 2.779], [12.964, 10.368, 7.693], [7.366, 5.767, 10.082], [3.725, 2.256, 12.398], [8.416, 1.996, 12.193], [8.373, 0.923, 4.436], [9.45, 12.372, 11.203], [8.889, 0.182, 9.331], [12.104, 13.118, 5.675], [13.171, 9.724, 12.608], [10.395, 0.544, 12.545], [6.691, 0.395, 12.997], [11.261, 3.191, 6.064], [9.72, 8.189, 11.761], [7.089, 13.677, 6.469], [5.625, 7.427, 9.253], [9.512, 8.825, 3.229], [4.268, 11.581, 6.354], [13.672, 1.023, 4.588], [10.997, 9.14, 13.724], [6.472, 2.866, 9.165], [1.409, 12.113, 0.456], [11.222, 0.759, 8.779], [2.199, 7.262, 3.709], [13.381, 4.888, 9.541], [3.964, 11.966, 2.408], [8.688, 3.101, 0.685], [0.278, 12.327, 10.116], [11.762, 13.557, 1.874], [7.888, 8.732, 5.149], [1.623, 2.096, 1.348], [5.837, 2.542, 3.073], [4.608, 6.574, 7.093], [11.655, 11.74, 3.696], [13.637, 5.021, 3.363], [3.416, 7.455, 10.516], [2.669, 13.571, 7.993]], "S": [[3.527, 4.968, 8.248], [13.575, 8.634, 6.298], [12.636, 11.776, 11.872], [8.348, 7.448, 1.902], [4.51, 12.31, 8.506], [11.461, 5.381, 6.58], [12.457, 4.086, 0.237], [3.366, 13.636, 5.826], [9.651, 9.097, 6.63], [0.359, 1.336, 13.36], [11.842, 1.295, 10.861], [6.177, 7.045, 13.155], [6.458, 3.481, 1.056], [13.507, 2.701, 6.105], [7.538, 4.652, 8.136], [0.399, 6.973, 2.258], [10.51, 2.828, 8.166], [3.562, 9.916, 3.317], [2.926, 8.096, 7.146], [9.172, 4.957, 13.141], [11.329, 5.055, 10.479], [9.626, 0.198, 1.576], [3.605, 1.249, 0.714], [10.246, 9.298, 9.824], [0.3, 10.215, 0.95], [2.14, 4.245, 0.702], [10.374, 4.838, 3.344], [6.711, 0.45, 2.96], [0.176, 11.943, 6.374], [6.761, 9.3, 8.83], [2.209, 12.799, 11.191], [9.436, 11.855, 4.113], [0.113, 7.128, 9.419], [0.913, 10.313, 9.252], [1.819, 5.208, 4.603], [7.386, 12.183, 12.069], [1.059, 4.303, 11.237], [1.775, 12.563, 2.685], [6.315, 11.824, 5.448], [7.767, 6.482, 5.181], [5.903, 4.23, 10.897], [2.941, 1.988, 8.69], [3.259, 9.449, 11.52], [5.132, 0.808, 11.341], [8.686, 12.509, 7.577], [4.143, 6.663, 2.626], [7.361, 3.06, 4.685], [12.12, 1.73, 3.128], [10.196, 11.168, 0.55], [3.671, 11.515, 0.204]]}}, "run_times": ["melt and quench on a learned NEP in LAMMPS, and an anneal on PET-MAD-S 1.6, 6 runs (100 atoms): 1,675 to 1,736 s each on 4 vCPUs (AMD EPYC).", "r²SCAN+rVV10 relaxation in VASP, 6 runs (100 atoms): 308 to 1,098 s each on 16 vCPUs (AMD EPYC, Intel Xeon).", "r²SCAN response to a field in VASP, 3 runs (100 atoms): 1,022 to 1,835 s each on 16 vCPUs (AMD EPYC, Intel Xeon).", "r²SCAN+rVV10 force constants in VASP, 3 runs (100 atoms): 373 to 433 s each on 16 vCPUs (AMD EPYC).", "r²SCAN+rVV10 elastic constants in VASP, 6 runs (100 atoms): 859 to 1,997 s each on 16 vCPUs (AMD EPYC, Intel Xeon).", "HSE06 levels in VASP, 4 runs (100 atoms): 149 to 229 s each on 16 vCPUs (AMD EPYC).", "r²SCAN optical spectrum in VASP, 4 runs (100 atoms): 409 to 986 s each on 16 vCPUs (AMD EPYC, Intel Xeon).", "r²SCAN response to a field in VASP, with no result: 3,885 s on 16 vCPUs (Intel Xeon)."]}